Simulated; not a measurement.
{"material": "A free film of α (corundum, R-3c) Al2O3 with (0001) faces, 8 layers of cations thick, at -2% biaxial strain, bare", "series": ["A free film of α (corundum, R-3c) Al2O3 with (0001) faces, 8 layers of cations thick, bare. What changes is the strain."], "method": "Plane-wave PAW DFT in VASP 6.6.1, with static nuclei and a 600 eV cutoff, on a neutral periodic film of Al16O24 with 14 Å of vacuum and a dipole correction. It was cut from the crystal's r²SCAN+rVV10 structure (indexed on a cell of 4.750, 4.750 and 12.963 Å at 90.0°, 90.0° and 120.0°), with a face of 4.655 × 4.655 Å at 60.0°. Energies are on a 3×3 k-mesh. Levels are on a 4×4 one with Γ, which can miss a band's edge, and so are HSE06's energies, as differences from r²SCAN+rVV10's. One-shot HSE06 is HSE06's energy and levels on r²SCAN+rVV10's orbitals, without self-consistency. There is no vibrational energy, substrate or electrode. The learned potential PET-MAD, with an electrostatic term of ours, relaxed 552 arrangements of a face on 3 cuts of the crystal, with the inside held, and then 20 whole films. With its steps, r²SCAN+rVV10 relaxed 1 structure. No larger cell was searched, and no other phase unless the film fell into it. Every atom was free, with no symmetry. The other functionals' values are single points on that structure and on its crystal's. By our own marks, a film keeps its phase if at most a twentieth of its middle layers' bonds break, as few are new, and as vectors they lie within 0.35 Å of the crystal's on average. A bond that moves by over 1.2 Å counts as broken.", "known_errors": ["r²SCAN+rVV10's bare surface energies, as means over Wulff shapes, against 17 measured on oxides, nearly all by calorimetry on powders: 28% off on average (our mark is 25%), and 7 are too large in size; the changes between them are 79% off (mark 50%), and 37 of 49 go the right way. This missed our marks. The measurements disagree too: monoclinic ZrO2 has 3.45 J/m² by its heat of solution (Radha et al., 2009), and 1.93 by that of adsorbing water (Drazin and Castro, 2015).", "r²SCAN+rVV10's shifts of the outer atoms, against 18 from diffraction on TiO2, Al2O3, MgO and ZnO: 64% off on average (our mark is 40%), and 12 are too large in size; 16 of 18 have the right sign. This missed our marks.", "The crystals' ionisation energies in HSE06, one-shot or self-consistent, against 9 from photoemission on oxides and GaN: 7% off on average (our mark is 10%), and 3 are too large in size; the changes between them are 71% off (mark 50%), and 24 of 27 go the right way. This missed our marks.", "A search with twice the effort, from another seed, found a lower form, by over 0.02 J/m², in 0 of 40 bare films that keep their phase. The largest gain was 0.00 J/m², or 0% of their mean surface energy.", "The records give the forms so found, but a film with no such start may have missed as much.", "In PBEsol, Quantum ESPRESSO's energies for each area differ from VASP's by 1.1% on average, in 82 of our bare films.", "On average over the 27 of our bare Al2O3 films that had both, one-shot HSE06 differs from self-consistent HSE06 by 0.2% in the energy for each area, +0.06 eV (+0.8%) in the ionisation energy and -0.01 eV (-0.2%) in the gap."], "thickness_at_the_crystal's_density_nm": 1.75, "r²SCAN+rVV10_phase": "Of the 72 bonds that its middle has as cut, it has broken 0, and it has made 0 new. As vectors they lie 0.03 Å from the crystal's. The coordination there is 5.8. So it keeps its phase.", "energies": {"about": "The film's energy over that of its crystal under the same strain, for the area of its two faces, so it's their mean.", "surface_energy_J_per_m2": {"r²SCAN+rVV10": 2.425, "r²SCAN": 2.185, "PBEsol": 2.11, "LDA": 2.286, "one-shot HSE06": 2.008, "spread_as_percent_of_the_main_value": 17}, "the_compound's_usual_phase": "α (corundum, R-3c)", "the_film's_energy_over_that_phase's_crystal_meV_per_cation": {"r²SCAN+rVV10": 388.8, "r²SCAN": 357.9, "PBEsol": 357.8, "LDA": 359.9, "one-shot HSE06": 330.7}, "its_own_crystal's_part_of_that_meV_per_cation": {"r²SCAN+rVV10": 33.7, "r²SCAN": 38.0, "PBEsol": 49.0, "LDA": 25.2, "one-shot HSE06": 36.8}}, "r²SCAN+rVV10_stress": {"about": "The film's stress beyond its crystal's, as the mean of its two faces. It's positive where a face would shrink, and x is along the cell's first axis.", "surface_stress_N_per_m": {"xx": -4.62, "yy": -4.62, "xy": 0.0}, "the_crystal's_own_GPa": {"xx": -13.17, "yy": -13.16, "xy": -0.01}}, "levels_eV": {"the_top's_vacuum_over_the_bottom's": {"r²SCAN+rVV10": 0.0, "r²SCAN": 0.0, "PBEsol": 0.0, "LDA": 0.0}, "about_the_edges": "Against the vacuum beside each face. The film's own edges are its last filled and first empty levels, wherever in the film they lie. The crystal's edges are those of the bulk, placed by the mean potential at the middle layers' cations, so they leave out surface states and confinement.", "the_film's_own_edges": {"r²SCAN+rVV10": {"top": {"ionisation_energy": 6.19, "electron_affinity": 1.19}, "bottom": {"ionisation_energy": 6.19, "electron_affinity": 1.19}, "gap": 5.0}, "one-shot HSE06": {"top": {"ionisation_energy": 7.02, "electron_affinity": 1.14}, "bottom": {"ionisation_energy": 7.02, "electron_affinity": 1.14}, "gap": 5.88}}, "the_crystal's_edges": {"r²SCAN+rVV10": {"top": {"ionisation_energy": 6.31, "electron_affinity": -1.3}, "bottom": {"ionisation_energy": 6.31, "electron_affinity": -1.3}, "gap": 7.6}, "one-shot HSE06": {"top": {"ionisation_energy": 7.12, "electron_affinity": -1.44}, "bottom": {"ionisation_energy": 7.12, "electron_affinity": -1.44}, "gap": 8.56}}}, "r²SCAN+rVV10_structure": {"about": "Coordinations are Hoppe's effective ones, with their weighted bond lengths. An anion's charge is Bader's, with its hydrogens'. A face's anions are those down to 1.2 Å under its outer layer of cations. As cut, each layer has cations at more than one height, and the spacings are between the layers' mean heights, not between single planes.", "space_group_within_0.05_A": "P-3", "its_cut_leaves_two_like_faces": true, "the_crystal": {"coordination": 5.8, "bond_A": 1.878, "bader_charge_e": 2.52, "anions": ["6 O on 4 cations at 1.89 Å, -1.68 e"]}, "layers_of_cations_from_the_top": {"coordination": [4.4, 5.9, 5.8, 5.8, 5.8, 5.8, 5.9, 4.4], "bond_A": [1.782, 1.88, 1.881, 1.877, 1.877, 1.881, 1.88, 1.782], "bader_charge_e": [2.48, 2.52, 2.52, 2.52, 2.52, 2.52, 2.52, 2.48]}, "spacings_between_them_A": [2.247, 2.189, 2.175, 2.189, 2.247], "their_changes_from_the_crystal's_percent": [-19.4, 3.0, 0.3, -0.3, 0.3, 3.0, -19.4], "each_face's_anions_and_any_foreign_ones_inside": {"top": ["3 O on 3 cations at 1.78 Å, -1.65 e"], "bottom": ["3 O on 3 cations at 1.78 Å, -1.65 e"]}, "cell_A": [[4.655, 0.0, 0.0], [2.327, 4.031, 0.0], [0.0, 0.0, 29.7]], "fractional_positions": {"Al": "0.0012 0.0019 0.7640; 0.3346 0.3352 0.7264; 0.6679 0.6685 0.7180; 0.0012 0.0018 0.6540; 0.3346 0.3352 0.6394; 0.6679 0.6685 0.5813; 0.0013 0.0018 0.5656; 0.3346 0.3352 0.5077; 0.6679 0.6685 0.4924; 0.0013 0.0018 0.4344; 0.3346 0.3352 0.4188; 0.6680 0.6685 0.3606; 0.0013 0.0018 0.3461; 0.3347 0.3352 0.2820; 0.6680 0.6685 0.2736; 0.0013 0.0018 0.2360", "O": "0.9917 0.3635 0.7572; 0.6491 0.9923 0.7572; 0.3629 0.6498 0.7572; 0.6463 0.3358 0.6840; 0.3352 0.0228 0.6840; 0.0222 0.6469 0.6840; 0.3084 0.6936 0.6101; 0.0023 0.3090 0.6101; 0.6930 0.0029 0.6101; 0.6679 0.3611 0.5367; 0.9754 0.6685 0.5367; 0.3605 0.9760 0.5367; 0.3346 0.6426 0.4633; 0.0272 0.3352 0.4633; 0.6421 0.0277 0.4633; 0.6941 0.3101 0.3899; 0.0002 0.6946 0.3899; 0.3096 0.0007 0.3899; 0.6673 0.9809 0.3160; 0.3563 0.6678 0.3160; 0.9804 0.3568 0.3160; 0.6397 0.3539 0.2428; 0.3534 0.0114 0.2428; 0.0109 0.6402 0.2428"}}, "run_times": ["a crystal's r²SCAN+rVV10 relaxation in VASP, with steps from PET-MAD, 2 runs (10 atoms): 409 to 478 s each on 8 vCPUs (AMD EPYC, Intel Xeon).", "a search of the faces with the learned potential PET-MAD, 4 runs (40 atoms): 90 to 233 s each on 16 vCPUs (AMD EPYC, Intel Xeon).", "a film's r²SCAN+rVV10 relaxation in VASP, with steps from PET-MAD (40 atoms): 496 s on 16 vCPUs (AMD EPYC).", "relaxations with the learned potential PET-MAD (40 atoms): 16 s on 8 vCPUs (AMD EPYC).", "a film's single points in VASP, in r²SCAN+rVV10, r²SCAN, PBEsol and the LDA, with Bader's charges by critic2 (40 atoms): 384 s on 16 vCPUs (Intel Xeon).", "a film's one-shot HSE06 single point in VASP, after one in r²SCAN+rVV10 (40 atoms): 444 s on 16 vCPUs (AMD EPYC).", "a crystal's single points in VASP, in r²SCAN+rVV10, r²SCAN, PBEsol and the LDA, with Bader's charges by critic2, 3 runs (10 atoms): 139 to 242 s each on 8 vCPUs (AMD EPYC, Intel Xeon).", "a crystal's one-shot HSE06 single point in VASP, after one in r²SCAN+rVV10, 2 runs (10 atoms): 135 to 151 s each on 16 vCPUs (AMD EPYC).", "a crystal's one-shot HSE06 single point in VASP, after one in r²SCAN+rVV10 (10 atoms): 212 s on 8 vCPUs (AMD EPYC)."]}